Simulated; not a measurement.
{"formula": "BaAg2Sn2", "space_group": "I4/mmm", "property": "surface energy and work function", "of": {"face": "(1 0 3)", "termination": "Ag, with Sn at 0.38 Å beneath it as cut"}, "method": {"name": "r²SCAN on a slab", "program": "dft", "known_error": "In our r²SCAN tests, work functions were 0.2 eV too low on average and up to 0.7 (37 faces of 16 crystals), and five elements' mean surface energies within 21% of measurement; compounds' are untested."}, "notes": ["The surface stress is rough: in our test on one face of a metal, it went from 0.8 to 1.9 N/m with the mesh and the thickness.", "The slab is bare and stoichiometric. A learned potential (PET-OMat) chose its cut and starting positions, from which r²SCAN relaxed it. A reconstruction may have been missed, and no other thickness was tried.", "The values leave out spin–orbit coupling."], "caution": "The crystal's structure or ground state is in some doubt; see the notes after the results.", "structure": {"cell": {"a": 4.85, "c": 11.504}, "sites": [["Ba", "2a", 0, 0, 0], ["Ag", "4d", 0, 0.5, 0.25], ["Sn", "4e", 0, 0, 0.3746]], "relaxed_in": "r²SCAN", "starting_structure": "a measured one from the Crystallography Open Database", "slab": {"atoms": 25, "thickness_A": 15.0, "surface_cell": {"a": 4.85, "b": 9.59, "gamma": 104.7}}}, "values": {"surface_energy_J_per_m2": 0.58, "work_function_eV": 3.62, "tensile_surface_stress_averaged_over_directions_N_per_m": -0.3, "outer_atoms_move_out_from_slab_middle_A": {"Ag": -0.56}}, "ground_state": {"method": "r²SCAN", "program": "dft", "energy_above_hull_meV_per_atom": 0, "magnetic_order": "none"}, "notes_on_the_results": {"notes": ["The cut breaks 13.3 Ba–Ag (3.76 Å), 8.9 Ba–Sn (3.72 Å), 4.4 Ag–Ag (3.43 Å), 4.4 Ag–Sn (2.82 Å) and 2.2 Sn–Sn (2.89 Å) bonds per nm², for the two new faces together.", "The remaining notes are on the crystal's structure and ground state.", "Learned potentials relaxed some other structures of this formula and put them higher, and DFT didn't calculate them, so one may still be lower."]}, "run_times": {"this_property": ["The learned potential PET-OMat, first guess at the structure, which DFT may not use (5 atoms): 8 s on 4 vCPUs (AMD EPYC).", "The learned potential PET-OMat, screening and relaxations of candidate slabs, 3 runs (at most 112 atoms): from 41 s (1 face) to 4.1 min (13 faces) on 16 vCPUs, summing to 5.5 min.", "r²SCAN relaxation in a fixed cell, 5 runs (cell with vacuum): from 58 s (20 atoms, 64 k-points, 4 steps) to 96 s (40 atoms, 24 k-points, 5 steps) on 16 vCPUs (AMD EPYC), summing to 6.4 min.", "r²SCAN single point, 8 runs: from 22 s (10 atoms, 768 k-points) to 1.7 min (40 atoms, 54 k-points, cell with vacuum) on 16 vCPUs (AMD EPYC), summing to 8.6 min.", "r²SCAN single point, 2 runs (5 atoms): 80 s (2,160 k-points) and 92 s (1,584 k-points) on 4 vCPUs (AMD EPYC).", "Together these used 5.7 vCPU-hours.", "These runs were for 5 cuts of its faces together."]}}